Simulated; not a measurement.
{"formula": "Fe13Ge2", "space_group": "P-1", "property": "magnetic ground state among collinear orders", "method": {"name": "r²SCAN", "program": "dft", "known_error": "On metals of V to Ni other than oxides and halides in our tests, it told rightly whether a magnet has a net moment or is an antiferromagnet in 82 of 96, made strong magnets' net moments 14% too large on average, and gave moments to 13 of 22 that have no magnetic order. Its competing phases and elements may have used one too. Put on one zero, their energies agreed within 0.13 meV per atom in nine of ten, but about one magnetic run in fifty ended in another state."}, "notes": ["The moments are spins alone, and a site's is that within a sphere whose radius is about 0.4 of its atom's shortest bond.", "A label such as Fe1 counts that element's sites, in the structure's order.", "Moments that are too large can reverse the polarisation's sign, as they do in iron.", "r²SCAN puts the magnetic metals Cr, Fe and Co too low in energy beside many of their compounds, so one that has been made can seem unstable, most of all where that element is among its competing phases.", "In our tests r²SCAN made most magnetic metals' net moments too large, a few by over half. A weak moment can be several times too large, and even a large one may not be real."], "caution": "Some of these results are doubtful; see the notes after them.", "structure": {"cell": {"a": 4.716, "b": 6.432, "c": 6.52, "alpha": 66.79, "beta": 81.51, "gamma": 82.41}, "sites": [["Fe", "1a", 0, 0, 0], ["Fe", "2i", 0.1336, 0.8041, 0.4659], ["Fe", "2i", 0.1978, 0.2038, 0.1991], ["Fe", "2i", 0.277, 0.606, 0.9281], ["Fe", "2i", 0.3349, 0.0043, 0.6662], ["Fe", "2i", 0.4066, 0.3996, 0.3988], ["Fe", "2i", 0.4562, 0.8035, 0.131], ["Ge", "2i", 0.0718, 0.3973, 0.7441]], "relaxed_in": "r²SCAN", "starting_structure": "a calculated one from the Alexandria database"}, "values": {"magnetic_order": "ferromagnetic", "kind_of_order_is_decided_in_this_method": true, "net_moment_μB_per_formula_unit": 33.44, "magnetisation_T": 2.17, "site_moments_μB": {"Fe1": 2.61, "Fe2": 2.74, "Fe3": 2.77, "Fe4": 2.63, "Fe5": 2.81, "Fe6": 2.63, "Fe7": 2.69, "Ge": -0.1}, "spin_polarisation_at_fermi_level_percent": -32, "list_of_orders": [{"order": "parallel spins", "energy_meV_per_magnetic_atom": 0}, {"order": "spins opposed in none of the Fe4–Fe6 pairs at 2.42 Å, none of the Fe1–Fe7 pairs at 2.44 Å, all of the Fe4–Fe4 pairs at 2.45 Å, none of the Fe2–Fe7 pairs at 2.47 Å and none of the Fe7–Fe7 pairs at 2.48 Å", "energy_meV_per_magnetic_atom": 83}, {"order": "spins opposed in none of the Fe4–Fe6 pairs at 2.42 Å, all of the Fe1–Fe7 pairs at 2.44 Å, none of the Fe4–Fe4 pairs at 2.45 Å, none of the Fe2–Fe7 pairs at 2.47 Å and none of the Fe7–Fe7 pairs at 2.48 Å", "energy_meV_per_magnetic_atom": 88}, {"order": "spins opposed in all of the Fe4–Fe6 pairs at 2.42 Å, none of the Fe1–Fe7 pairs at 2.44 Å, none of the Fe4–Fe4 pairs at 2.45 Å, none of the Fe2–Fe7 pairs at 2.47 Å and none of the Fe7–Fe7 pairs at 2.48 Å", "energy_meV_per_magnetic_atom": 130}]}, "ground_state": {"method": "r²SCAN", "program": "dft", "energy_above_hull_meV_per_atom": 11}, "notes_on_the_results": {"notes": ["By their coarse meshes of k-points, the list's energies can be several meV off.", "The polarisation is averaged over about 0.1 eV, and is negative since it favours the minority spin.", "This is the lowest state found from 47 collinear starts. The list's distances and energies, per Fe, are from rougher runs with fewer k-points, on the structure relaxed from parallel spins. With the two compared states relaxed and with the full k-points, the best other state lies 77 meV per Fe higher. The list leaves out further states, from +131 up."]}}